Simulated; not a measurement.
{"formula": "Mo3CrB4", "space_group": "Amm2", "property": "orbital make-up of the electronic states", "method": {"name": "r²SCAN, with Löwdin's projections of the states", "program": "our DFT code", "known_error": "In our tests on 61 crystals, our DFT code and VASP agreed within 0.05 eV on a centre and 1 point on a share nine times in ten, but another choice of orbitals often changes a share by 10 to 60% of itself, and typically moves a centre by 0.1 eV, or by 0.3 for an early metal's d and 0.7 for a metal's p."}, "notes": ["Our DFT code projects the states on free atoms' orbitals, made orthogonal by Löwdin's method, and our own script averages over energy, so counts and shares are approximate.", "A shell's centre is the mean energy of the middle 80% of its filled states, over all its element's atoms, and its marks are the means around their 10% and 90% points. Its count includes its share of the bonds, so a formally empty shell has one too.", "Energies are from the Fermi level, and states are counted down to −17 eV. A shell may have gaps between its marks, so its centre is a mean and needn't be a level. Weight in a distant band can pull a mark far out, and the centre too.", "Densities of states are of both spins, and are converged to about 5%, except beside narrow peaks and in dips. Those at the Fermi level are averaged over about 0.1 eV, so beside a steep edge they take in its tail.", "The rest of the states lies in shells that aren't named, such as most elements' outer s, or in no orbital, as between the atoms. Most metals' empty p shells aren't projected on, so their neighbours' counts and shares take in part of that weight.", "The remaining notes are on the crystal's structure and ground state.", "r²SCAN puts the magnetic metals Cr, Fe and Co too low in energy beside many of their compounds, so one that has been made can seem unstable, most of all where that element is among its competing phases.", "r²SCAN can give a metal moments that are too large, or that the real one lacks, and can choose the wrong order."], "caution": "The crystal's structure or ground state is in some doubt; see the notes after the results.", "values": {"filled_shells": {"Mo 4d": {"electrons_per_atom": 5.1, "centre_eV": -3.73, "lower_mark_eV": -7.6, "upper_mark_eV": -0.8}, "Cr 3d": {"electrons_per_atom": 5.0, "centre_eV": -2.41, "lower_mark_eV": -5.8, "upper_mark_eV": -0.3}, "B 2p": {"electrons_per_atom": 2.5, "centre_eV": -5.23, "lower_mark_eV": -9.4, "upper_mark_eV": -2.5}}, "states_at_the_fermi_level_per_eV_per_atom": 0.47, "mean_states_per_eV_per_atom_in_ranges_from_the_fermi_level": {"−1.5 to 0 eV": 0.4, "−0.3 to 0 eV": 0.52, "0 to 0.3 eV": 0.4, "0 to 1.5 eV": 0.51}, "shares_at_the_fermi_level_percent": {"Mo 4d": 58, "Cr 3d": 29, "B 2p": 10, "the rest": 3}, "states_at_the_fermi_level_per_eV_per_atom_of_its_element": {"Mo 4d": 0.73, "Cr 3d": 1.11, "B 2p": 0.092}}, "structure": {"cell": {"a": 6.07, "b": 3.147, "c": 8.341}, "sites": [["Mo", "2a", 0, 0, 0], ["Mo", "4c", 0.254, 0, 0.2899], ["Cr", "2b", 0.5, 0, 0.0044], ["B", "2a", 0, 0, 0.7053], ["B", "2b", 0.5, 0, 0.7014], ["B", "4c", 0.2577, 0, 0.5803]], "relaxed_in": "r²SCAN", "starting_structure": "a calculated one, made by putting other elements into a structure from the Materials Project or the Crystallography Open Database and relaxing it with the learned potential PET-OMat"}, "ground_state": {"method": "r²SCAN", "program": "our DFT code", "energy_above_hull_meV_per_atom": 27, "magnetic_order": "ferromagnetic"}, "notes_on_the_results": {"notes": ["Within 1.5 eV of the Fermi level the density of states, per eV and atom and averaged over about 0.1 eV, is highest (0.67) at +1.30 eV. Within 1.5 eV of the Fermi level it is lowest (0.28) at the lower end of that range.", "The remaining notes are on the crystal's structure and ground state.", "Another structure of this formula, one from OQMD in space group Imm2, lies 15 meV per atom below the crystal."]}, "run_times": {"this_property": ["Our DFT code, r²SCAN single point with density of states (8 atoms, 864 k-points, 5,324-point k-mesh for the density of states, spin-polarised): 66 s on 16 vCPUs (AMD EPYC)."]}}